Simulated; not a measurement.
{"formula": "PaRuPH", "space_group": "P4/nmm", "property": "optical response and colour of a metal", "method": {"name": "r²SCAN", "program": "dft", "known_error": "In our tests on 21 metals, its reflectance near 633 nm missed the measured one by 4 percentage points in the median, but by 19 to 28 in copper, TiN and AuAl₂, and in an earlier test by 38 in VN."}, "notes": ["The spectrum is that of independent particles, without local fields or spin–orbit coupling. The free electrons' damping isn't calculated, but taken as 0.1 eV. The transitions between bands are smeared by 0.1 eV, and their lifetimes, which would smooth peaks and dips, are left out.", "A reflectance is a flat surface's at normal incidence, and the colour is that of its mirror reflection in daylight. They and ε are means over polarisations. The film is free-standing and has that mean ε, and the sunlight is AM1.5G. The sphere is far smaller than the wavelength, and a value for a range is a mean over photon energy. The dip is the lowest clear local minimum from 390 to 750 nm, and its place is only rough.", "Correlation, which makes the electrons of a narrow f band heavier, is left out, so the real plasma energies are probably lower. r²SCAN misplaces the f levels of Pa, so the transitions from or to them are unreliable.", "The lowest plasmon is taken as the first energy at which ε₁ rises through zero with an ε₂ under 2, or under 5 if that zero is sharp. The strongest peak of energy loss can lie far higher. Over 8 eV ε₁ often grazes zero, so the plasmon can be many eV wide, and another zero could have counted. Its energy hasn't been tested against measurement.", "The remaining notes are on the crystal's structure and ground state.", "Few compounds of Pa have been made, so a missing competing phase is likelier than usual.", "DFT can miss strong correlation in the 5f bands of protactinium, so the real states at the Fermi level may be quite different."], "values": {"unscreened_plasma_energy_of_free_electrons_eV": 3.32, "least_unscreened_plasma_energy_over_polarisations_eV": 2.8, "polarisation_of_plasmon_and_onset": "across c", "lowest_plasmon_eV": 18.2, "interband_onset_eV": null, "reflectance_percent": {"450 nm": 51, "550 nm": 46, "633 nm": 48, "650 nm": 48}, "permittivity_at_633_nm": {"ε1": 9.2, "ε2": 19}, "dip_in_reflectance": {"wavelength_nm": 570, "reflectance_percent": 46}, "interband_ε2": {"0.5 eV": 28, "0.75 eV": 24, "1 eV": 20, "1.25 eV": 20, "1.5 eV": 23, "2 eV": 18, "3 eV": 23, "5 eV": 10}, "colour_CIELAB": {"L*": 74, "a*": 1, "b*": -4, "C*": 4}, "sunlight_absorbed_by_an_opaque_piece_percent": 50, "daylight_through_a_10_nm_film_percent": 24, "width_of_hyperbolic_range_eV": 0.0, "absorption_of_a_small_sphere_in_water_um2_per_um3": {"400 to 700 nm": 9.4, "700 to 1350 nm": 4.7}, "mean_interband_ε2_from_800_to_2500_nm": 23}, "structure": {"origin_choice": 2, "cell": {"a": 4.017, "c": 6.808}, "sites": [["Pa", "2c", 0.25, 0.25, 0.3313], ["Ru", "2a", 0.75, 0.25, 0], ["P", "2c", 0.25, 0.25, 0.8024], ["H", "2b", 0.75, 0.25, 0.5]], "relaxed_in": "r²SCAN", "starting_structure": "a calculated one from the Alexandria database"}, "ground_state": {"method": "r²SCAN", "program": "dft", "energy_above_hull_meV_per_atom": 0, "magnetic_order": "none"}, "notes_on_the_results": {"notes": ["The free electrons' plasma energy is 3.32 eV (3.6 across c and 2.8 along c). The plasmon is given for light polarised across c, where the crystal conducts best. That polarisation's ε₁ first rises through zero at 0.82 eV, but with an ε₂ of 16 that is too damped to count as a plasmon. The lowest zero that is sharp, or has little loss, is the plasmon at 18.20 eV.", "Up to 8 eV, the mean ε₂ of the transitions between bands has a local peak of 23 at 3.0 eV. For light polarised across c, the ε₂ of the transitions between bands is already over 1 at 0.3 eV, the lowest energy that is looked at, so no onset is given. A clear window, in which it stays under 1 just above the plasmon, is looked for only where the plasmon lies under 5 eV.", "At 633 nm, depending on the polarisation, it reflects 46% across c and 50% along c, a contrast of 3 points by the unrounded values.", "The absorption of a small sphere of it in water has no strong, clear peak between 0.5 and 5 eV, but rises to 43 μm² per μm³ by 5 eV. The sphere's plasmon needs ε₁ near −3.5 and a small ε₂.", "From 5.87 eV to 6.63 eV, ε₁ is negative for one polarisation and positive for another, and that is the widest of several such stretches. But to count as hyperbolic it has to be larger in size than ε₂ in both, and no such range is 0.05 eV wide. Within that stretch it comes nearest at 6.44 eV, where ε is −1.4 + 7.9i across c and 1.0 + 9.3i along c."]}, "run_times": {"this_property": ["r²SCAN single point with independent-particle optics (8 atoms, 512 k-points, 106 bands, k·p interpolation between the k-points): 74 s on 4 vCPUs (Intel Xeon)."]}}